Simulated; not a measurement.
{"formula": "Mo2(PO4)3", "space_group": "P-1", "property": "refractive index and optical absorption", "method": {"name": "r²SCAN+U by independent particles, moved to HSE06's gap, without excitons, local fields, phonons or spin–orbit coupling", "program": "dft", "known_error": "We have no test on magnets, and in our tests on 54 other crystals with direct gaps over 1.2 eV, it missed the refractive index measured below the gap by 3% on average."}, "notes": ["In a magnet one shift for all transitions is crude, and those within an ion's own shell, which colour many such crystals, are missing.", "The onsets share the error of HSE06's gap. In our one test on a magnet of a 4d or 5d metal HSE06's gap was about 2 eV wider than the measured one, and in 44 magnetic insulators of 3d metals it missed by 0.7 eV on average.", "Coordinates of k are in the reciprocal axes of the conventional cell.", "The remaining notes are on the crystal's structure and ground state.", "The gap in r²SCAN+U may be too narrow, but a U on Mo or W can also open a gap in a crystal that is really a metal.", "r²SCAN+U can choose the wrong magnetic order, or give one to a crystal that really has none."], "caution": "Some of these results are doubtful; see the notes after them.", "structure": {"cell": {"a": 8.53, "b": 8.566, "c": 8.849, "alpha": 61.55, "beta": 61.86, "gamma": 60.67}, "sites": [["Mo", "2i", 0.1365, 0.1418, 0.0763], ["Mo", "2i", 0.361, 0.3588, 0.431], ["P", "2i", 0.0346, 0.7492, 0.2507], ["P", "2i", 0.2453, 0.539, 0.7455], ["P", "2i", 0.471, 0.0255, 0.2499], ["O", "2i", 0.0001, 0.1905, 0.9314], ["O", "2i", 0.0813, 0.9071, 0.2379], ["O", "2i", 0.0972, 0.7311, 0.7657], ["O", "2i", 0.1511, 0.2546, 0.5982], ["O", "2i", 0.1893, 0.3806, 0.9137], ["O", "2i", 0.1935, 0.5623, 0.2667], ["O", "2i", 0.248, 0.5297, 0.5759], ["O", "2i", 0.2847, 0.0965, 0.2055], ["O", "2i", 0.3671, 0.9913, 0.925], ["O", "2i", 0.4368, 0.5284, 0.7296], ["O", "2i", 0.462, 0.1771, 0.2999], ["O", "2i", 0.476, 0.8401, 0.401]], "relaxed_in": "r²SCAN+U (U = 2.7 eV on Mo)", "starting_structure": "a calculated one from the Alexandria database"}, "values": {"refractive_index_at_long_wavelengths": 1.96, "electronic_permittivity": 3.84, "refractive_index_at_589_nm": 2.04, "refractive_index_at_589_nm_by_polarisation": {"at 59° from b": 1.96, "at 52° from a": 2.04, "at 30° from c": 2.12}, "birefringence_at_long_wavelengths": 0.118, "birefringence_at_589_nm": 0.157, "abbe_number": null, "onset_of_direct_absorption_at_1_per_μm_eV": 1.69, "onset_above_band_gap_eV": 0.0, "onset_of_direct_absorption_at_10_per_μm_eV": 1.74, "direct_absorption_at_589_nm_per_μm": 1.7, "efficiency_of_an_ideal_solar_cell_0.5_μm_thick_by_direct_absorption_percent": 22.4}, "ground_state": {"method": "r²SCAN+U", "program": "dft", "energy_above_hull_meV_per_atom": 14, "magnetic_order": "antiferromagnetic"}, "notes_on_the_results": {"notes": ["Every transition is moved up by 0.22 eV, which makes the least direct gap 1.69 eV, as in HSE06. That is also its band gap, to within 0.02 eV.", "The transition across r²SCAN+U's least direct gap, at a point near k = (0.2, 0.67, 0.47), is weak: its Kane energy 2|p|²/m is 0.02 eV, as a mean over polarisations. No transition at that point up to 3.0 eV higher has a mean Kane energy of 1 eV. But absorption is strong just above that gap, so the transition across the least direct gap doesn't describe the edge.", "Up to 9 eV, the mean ε₂, smoothed by 0.1 eV, has 5 peaks, of which the lowest in energy and the most prominent are 1.2 at 1.8 eV, 0.59 at 2.5 eV, 3.1 at 3.6 eV and 2.9 at 4.3 eV.", "Light of 589 nm lies above the direct gap, so the index there is the real part of a complex one, which we haven't tested and which can change fast with the wavelength. The mean index rises by 0.1114 from 656 to 486 nm, for an Abbe number of 9.3, which doesn't count, since the crystal absorbs at or near those wavelengths.", "Sunlight (AM1.5G) offers 23.0 mA/cm² above the band gap of 1.68 eV, of which a film 500 nm thick on a mirror, with no reflection at its front, absorbs 17.7. With only the radiative loss of a perfect absorber with that gap, a film's efficiency would be 22.4%.", "HSE06 can hold up moments and open a false gap in a compound of a 4d or 5d metal that is really a metal, as many ruthenates and molybdates are.", "The remaining notes are on the crystal's structure and ground state.", "Another structure of this formula, one from the Materials Project in space group P2_1/c, lies 14 meV per atom below the crystal."]}, "run_times": {"this_property": ["HSE06 single point with band energies, 2 runs (34 atoms, 3×3×3 k-mesh, bands at 13 k-points, spin-polarised): 2.1 to 2.6 min each on 32 vCPUs (AMD EPYC).", "PBEsol+U single point, 2 runs (34 atoms, 8 k-points, spin-polarised): 19 to 26 s each on 4 vCPUs (AMD EPYC).", "PBEsol+U search for the lowest filling of the orbitals (34 atoms, 8 k-points, spin-polarised, light settings): 2.2 min on 4 vCPUs (AMD EPYC).", "r²SCAN+U single point with independent-particle optics (34 atoms, 120 k-points, 60-point k-mesh for the optics, 236 bands, k·p interpolation between the k-points, spin-polarised): 7.5 min on 16 vCPUs (AMD EPYC).", "r²SCAN+U single point with independent-particle optics (34 atoms, 120 k-points, 1 k-point for the optics, 64 empty bands, spin-polarised): 5.9 min on 16 vCPUs (AMD EPYC).", "Together these used 6.3 vCPU-hours."]}}